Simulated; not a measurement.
{"formula": "Ca2Ta2O7", "space_group": "Cmcm", "property": "elastic stiffness", "method": {"name": "r²SCAN, from the stresses under strains of about 1% with the atoms relaxed, at 0 K", "program": "dft", "known_error": "In our tests of r²SCAN on semiconductors and insulators without moments, the bulk modulus was typically 6% from the measured one (167 crystals), and the shear modulus 4%, mostly too high (57)."}, "notes": ["The constants are the independent ones, in Voigt's notation, with x along a and y in the plane of a and b.", "The first three moduli are a polycrystal's, as Hill's means of Reuss's and Voigt's bounds, and they give the sound speeds and the Debye temperature. The hydrostatic bulk modulus is a single crystal's, in the limit of zero pressure. The minimum conductivity is Cahill's estimate of what vibrations alone would carry in the same solid fully disordered, at high temperature, and isn't the crystal's.", "An elastically stable crystal can still have unstable vibrations.", "The values leave out spin–orbit coupling.", "The remaining notes are on the crystal's structure and ground state.", "In a wide-gap oxide of Ti, V, Nb, Ta, Mo or W, the gap in r²SCAN is typically 0 to 15% below the measured edge of absorption, by our tests."], "caution": "The crystal's structure or ground state is in some doubt; see the notes after the results.", "structure": {"cell": {"a": 3.892, "b": 27.05, "c": 5.585}, "sites": [["Ca", "4c", 0, 0.2808, 0.25], ["Ca", "4c", 0, 0.5566, 0.25], ["Ta", "4c", 0, 0.1603, 0.25], ["Ta", "4c", 0, 0.9457, 0.25], ["O", "4a", 0, 0, 0], ["O", "4c", 0, 0.454, 0.25], ["O", "4c", 0, 0.6485, 0.25], ["O", "8f", 0, 0.099, 0.0142], ["O", "8f", 0, 0.2079, 0.0048]], "relaxed_in": "r²SCAN", "starting_structure": "a guess, made by putting other elements into another crystal's structure, and relaxing or resizing it with learned potentials"}, "values": {"bulk_modulus_GPa": 150, "shear_modulus_GPa": 75.3, "young_modulus_GPa": 193, "poisson_ratio": 0.29, "elastically_stable": true, "elastic_constants_GPa": {"C11": 363, "C12": 70.3, "C13": 106, "C22": 229, "C23": 84.8, "C33": 265, "C44": 40.7, "C55": 88.1, "C66": 73.2}, "density_g_per_cm3": 6.26, "hydrostatic_bulk_modulus_GPa": 147, "bulk_modulus_bounds_GPa": [147, 153], "shear_modulus_bounds_GPa": [70.5, 80.0], "universal_anisotropy_index": 0.72, "bulk_over_shear_modulus": 2.0, "young_moduli_along_x_y_z_GPa": [313, 197, 214], "linear_compressibilities_along_x_y_z_per_TPa": [1.52, 3.1, 2.17], "longitudinal_sound_speed_km_per_s": 6.33, "transverse_sound_speed_km_per_s": 3.47, "mean_sound_speed_km_per_s": 3.87, "debye_temperature_K": 485, "minimum_lattice_thermal_conductivity_W_per_m_K": 1.3}, "ground_state": {"method": "r²SCAN", "program": "dft", "energy_above_hull_meV_per_atom": 36, "magnetic_order": "none"}, "notes_on_the_results": {"notes": ["The remaining notes are on the crystal's structure and ground state.", "The crystal lies 36 meV per atom above another structure of this formula, one built by analogy with a form of Ca₂Nb₂O₇, in space group P2_1.", "Another structure of this formula, a measured one (COD 1001177) in space group Fd-3m, lies 21 meV per atom below the crystal."]}, "run_times": {"this_property": ["r²SCAN relaxation in a fixed cell for the elastic constants, 7 runs (22 atoms, 80 k-points): from 10 s (1 step) to 31 s (7 steps) on 16 vCPUs (AMD EPYC), summing to 2.4 min."]}}